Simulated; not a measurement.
{"formula": "CaGaAs", "space_group": "Pnma", "property": "plasma frequency and Fermi velocity", "method": {"name": "r²SCAN", "program": "The DFT code and BoltzTraP2 26.3.1", "known_error": "In our tests on 28 metals, its plasma frequencies missed the measured ones by 13% in the median and were mostly too high, most of all in the magnets Fe and FeSn, at 1.7 and 2.6 times the measured."}, "notes": ["BoltzTraP2 interpolated the bands from 2280 irreducible k-points. The sums over the Fermi surface are at 300 K, without spin–orbit coupling. The plasma frequency is Drude's, unscreened. All electrons are taken to have one mean free path λ, which isn't calculated. Correlations that make electrons heavier are left out."], "caution": "Some of these results are doubtful; see the notes after them.", "values": {"plasma_frequency_eV": 1.01, "rms_fermi_velocity_1e5_m_per_s": 3.67, "resistivity_times_mean_free_path_1e-16_ohm_m2": 196, "lowest_plasma_frequency_eV": 0.81, "highest_plasma_frequency_eV": 1.3, "resistivity_times_mean_free_path_along_best_axis_1e-16_ohm_m2": 130, "resistivity_times_mean_free_path_along_worst_axis_1e-16_ohm_m2": 276}, "structure": {"cell": {"a": 7.298, "b": 4.459, "c": 8.617}, "sites": [["Ca", "4c", 0.1243, 0.25, 0.1687], ["Ga", "4c", 0.4907, 0.25, 0.9308], ["As", "4c", 0.1584, 0.25, 0.8253]], "relaxed_in": "r²SCAN", "starting_structure": "a calculated one from the Alexandria database"}, "ground_state": {"method": "r²SCAN", "program": "dft", "energy_above_hull_meV_per_atom": 22, "magnetic_order": "none"}, "notes_on_the_results": {"notes": ["The plasma frequency is 1.30 eV along b, 0.85 along c and 0.81 along a, with a root mean square of 1.01. On their own k-mesh, these sums have 0.068 states per eV and atom at the Fermi level.", "The resistivity times λ is 130 × 10⁻¹⁶ Ω m² along b, 252 along c and 276 along a, with a harmonic mean of 196.", "In this method it has few carriers, whose number rests on a slight overlap of the bands, so these figures are only rough.", "The remaining notes are on the crystal's structure and ground state.", "The crystal lies 22 meV per atom above another structure of this formula, one built by analogy with a form of CaGaSb, in space group Cmcm."]}, "run_times": {"this_property": ["r²SCAN single point with band energies, 10 runs (12 atoms, 168 k-points): from 16 s (bands at 60 k-points) to 63 s (bands at 1,140 k-points) on 16 vCPUs (AMD EPYC), summing to 4.8 min.", "BoltzTraP2, band interpolation and Boltzmann transport, 5 runs (12 atoms, 5 bands): from 3 s (60 irreducible k-points) to 31 s (2,280 irreducible k-points) on 4 vCPUs (AMD EPYC), summing to 46 s.", "Together these used 80 vCPU-minutes."]}}